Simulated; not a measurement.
{"guest": "W", "face": "Mo(111)", "about": "W in place of Mo, from the face inwards. That bears on whether it gathers at the face of a growing film of Mo, or is buried in it. The face was cut from the crystal with a = 3.15 Å.", "method": "Plane-wave PAW DFT in VASP 6.6.1, with its usual datasets at 450 eV. rev-vdW-DF2 made the structures, from the proposals of the learned potential PET-MAD. RPBE, BEEF-vdW and r²SCAN+rVV10 are single points on those, with all lengths scaled to each one's own lattice. The face is an ideal one, in a small cell with no other defect, and energies are electronic unless they say otherwise. The slab is Mo36, 9.7 Å thick with its lowest 9 atoms held, in a cell of 0.52 nm² by 23.5 Å. Its k-mesh is 3×3 for structures and 5×5 for energies, which are extrapolated from a Gaussian smearing of 0.2 eV, and have a dipole correction. The slab's runs have no spin, and each state was tested for a magnet from one start in rev-vdW-DF2. As the clean slab relaxed, an atom moved by 0.34 Å from the ideal cut. Against rev-vdW-DF2's, lengths are +0.9% in RPBE, +0.6% in BEEF-vdW, +0.0% in r²SCAN+rVV10. The guest is counted from solid W, and the atom that it replaces from solid Mo.", "search": "One Mo atom was replaced in each of 4 of its planes. At each site, PET-MAD relaxed 32 starts up to 1.5 Å off the site, and DFT the lowest one or two that stayed within 2.4 Å of it and left the other atoms on theirs. Any structure in which whole planes of the film had slid was set aside, even if lower, since these values are for the unfaulted film. The guest may be lower between the atoms, on top of the face, or where a neighbour has filled the site, none of which is sought here, and nor is any barrier.", "known_errors": ["Our check against measurements, mostly quoted ones, had only lone atoms in pure metals, with no halogen and only two on a lattice site. It added the interstitials' zero-point energies. For the deepest H's energy against the enthalpy of solution in the bulk, in 14 cases (H), rev-vdW-DF2 was off by a mean 0.11 eV (24% of their mean size), and by 21% in the changes between them, which met our mark. The first figure is 42% in RPBE, 52% in BEEF-vdW and 23% in r²SCAN+rVV10. For the face's state against the deepest, beside the enthalpy of segregation, in 15 cases (C, S, Si and H), rev-vdW-DF2 was off by a mean 0.29 eV (23% of their mean size), and by 56% in the changes between them, which missed our mark. The first figure is 25% in RPBE, 25% in BEEF-vdW and 30% in r²SCAN+rVV10. Those on a lattice site were off by 0.70 eV (50%) and 0.75 eV (79%), against measurements that we had marked beforehand as weak.", "In random samples, the differences between a case's states and tops moved by a mean 0.01 eV (1% of their mean size) and at most 0.10 eV, in 174 cases, with two more k-points each way in rev-vdW-DF2. Lone atoms' formation energies then moved by a mean 0.01 eV (1% of their mean size) and at most 0.14 eV, in 171 cases. The Bader charges' grid wasn't tested.", "Our DFT code, a second code with its own datasets, differed on the energies between states and tops by a mean 0.02 eV (1% of their mean size) and at most 0.14 eV, in 122 cases, and in r²SCAN+rVV10 by a mean 0.02 eV (1% of their mean size) and at most 0.15 eV, in 122 cases. It didn't repeat the formation energies.", "On lattice sites, a larger slab moved those differences in rev-vdW-DF2 by a mean 0.11 eV (13% of their mean size) and at most 0.53 eV, in 18 cases, and the formation energies by a mean 0.09 eV (5% of their mean size) and at most 0.59 eV, in 20 cases.", "Between the atoms, a larger slab moved those differences in rev-vdW-DF2 by a mean 0.08 eV (4% of their mean size) and at most 0.37 eV, in 9 cases, and the formation energies by a mean 0.05 eV (4% of their mean size) and at most 0.20 eV, in 9 cases.", "With three times the starts, on the same potential, 1 of 119 states and 1 of 15 tops were new or over 0.05 eV lower."], "sites": [{"site_under_the_outermost_atoms_Å": 0.0, "the_guest_lies": "in the site", "formation_energy_eV": {"rev-vdW-DF2": 0.41, "RPBE": 0.43, "BEEF-vdW": 0.47, "r²SCAN+rVV10": 0.48, "range": "0.07 eV, 16% of their mean size", "signs": "agree"}, "energy_over_that_at_5.2_Å_eV": {"rev-vdW-DF2": 0.39, "RPBE": 0.41, "BEEF-vdW": 0.44, "r²SCAN+rVV10": 0.45, "range": "0.06 eV, 14% of their mean size", "signs": "agree"}, "in_rev-vdW-DF2": {"move_off_the_site_Å": 0.02, "height_over_the_clean_face's_outermost_atoms_Å": -0.02, "nearest_neighbours_Å": {"Mo": [2.46, 2.67, 2.67, 2.67, 2.93, 2.93, 2.93]}, "bader_charge_e": -0.2, "largest_move_of_a_film_atom_Å": 0.02, "it_and_its_neighbours_Å": "W 0.00 0.00 -0.02; Mo 0.00 0.00 -2.47; Mo -2.57 0.00 -0.72; Mo 1.29 -2.23 -0.72; Mo 1.29 2.23 -0.72; Mo -1.28 -2.22 -1.44; Mo 2.57 0.00 -1.44; Mo -1.28 2.22 -1.44"}}, {"site_under_the_outermost_atoms_Å": 0.7, "the_guest_lies": "in the site", "formation_energy_eV": {"rev-vdW-DF2": 0.1, "RPBE": 0.11, "BEEF-vdW": 0.13, "r²SCAN+rVV10": 0.13, "range": "0.03 eV, 26% of their mean size", "signs": "agree"}, "energy_over_that_at_5.2_Å_eV": {"rev-vdW-DF2": 0.09, "RPBE": 0.09, "BEEF-vdW": 0.11, "r²SCAN+rVV10": 0.11, "range": "0.02 eV, of values near zero", "signs": "agree"}, "in_rev-vdW-DF2": {"move_off_the_site_Å": 0.0, "height_over_the_clean_face's_outermost_atoms_Å": -0.73, "nearest_neighbours_Å": {"Mo": [2.63, 2.67, 2.67, 2.67, 2.68, 2.68, 2.68, 3.09, 3.09, 3.09]}, "bader_charge_e": -0.21, "largest_move_of_a_film_atom_Å": 0.01, "it_and_its_neighbours_Å": "W 0.00 0.00 -0.73; Mo 0.00 0.00 -3.36; Mo 1.28 -2.22 -1.47; Mo 1.28 2.22 -1.47; Mo -2.57 0.00 -1.47; Mo -1.29 -2.23 0.01; Mo -1.29 2.23 0.01; Mo 2.57 0.00 0.01; Mo -1.29 -2.23 -2.45; Mo 2.57 0.00 -2.45; Mo -1.29 2.23 -2.45"}}, {"site_under_the_outermost_atoms_Å": 2.5, "the_guest_lies": "in the site", "formation_energy_eV": {"rev-vdW-DF2": 0.03, "RPBE": 0.03, "BEEF-vdW": 0.03, "r²SCAN+rVV10": 0.04, "range": "0.01 eV, of values near zero", "signs": "too near zero to tell"}, "energy_over_that_at_5.2_Å_eV": {"rev-vdW-DF2": 0.01, "RPBE": 0.01, "BEEF-vdW": 0.01, "r²SCAN+rVV10": 0.01, "range": "0.00 eV, of values near zero", "signs": "too near zero to tell"}, "in_rev-vdW-DF2": {"move_off_the_site_Å": 0.01, "height_over_the_clean_face's_outermost_atoms_Å": -2.46, "nearest_neighbours_Å": {"Mo": [2.48, 2.72, 2.72, 2.72, 2.74, 2.76, 2.76, 2.76, 3.1, 3.1, 3.1, 3.14, 3.14, 3.14]}, "bader_charge_e": -0.01, "largest_move_of_a_film_atom_Å": 0.03, "it_and_its_neighbours_Å": "W 0.00 0.00 -2.46; Mo 0.00 0.00 0.03; Mo 1.29 -2.23 -3.35; Mo 1.29 2.23 -3.35; Mo -2.57 0.00 -3.35; Mo 0.00 0.00 -5.20; Mo 2.57 0.00 -1.46; Mo -1.28 -2.22 -1.46; Mo -1.28 2.22 -1.46; Mo 1.28 2.22 -0.72; Mo 1.28 -2.22 -0.72; Mo -2.57 0.00 -0.72; Mo -1.29 2.23 -4.27; Mo 2.57 0.00 -4.27; Mo -1.29 -2.23 -4.27"}}, {"site_under_the_outermost_atoms_Å": 5.2, "the_guest_lies": "in the site", "formation_energy_eV": {"rev-vdW-DF2": 0.02, "RPBE": 0.02, "BEEF-vdW": 0.02, "r²SCAN+rVV10": 0.03, "range": "0.01 eV, of values near zero", "signs": "too near zero to tell"}, "in_rev-vdW-DF2": {"move_off_the_site_Å": 0.0, "height_over_the_clean_face's_outermost_atoms_Å": -5.19, "nearest_neighbours_Å": {"Mo": [2.64, 2.73, 2.73, 2.73, 2.73, 2.73, 2.73, 2.75, 3.16, 3.16, 3.16, 3.19, 3.19, 3.19]}, "bader_charge_e": -0.15, "largest_move_of_a_film_atom_Å": 0.01, "it_and_its_neighbours_Å": "W 0.00 0.00 -5.19; Mo 0.00 0.00 -7.84; Mo -2.57 0.00 -6.11; Mo 1.29 2.23 -6.11; Mo 1.29 -2.23 -6.11; Mo -1.29 2.23 -4.27; Mo -1.29 -2.23 -4.27; Mo 2.57 0.00 -4.27; Mo 0.00 0.00 -2.44; Mo 1.28 -2.22 -3.35; Mo -2.57 0.00 -3.35; Mo 1.28 2.22 -3.35; Mo -1.29 2.23 -7.08; Mo -1.29 -2.23 -7.08; Mo 2.57 0.00 -7.08"}}], "run_times": ["rev-vdW-DF2 single points on a crystal at several volumes in VASP, 2 runs (1 atoms): 353 to 403 s each on 16 vCPUs (AMD EPYC).", "RPBE single points on a crystal at several volumes in VASP, 2 runs (1 atoms): 21 to 25 s each on 16 vCPUs (AMD EPYC).", "BEEF-vdW single points on a crystal at several volumes in VASP, 2 runs (1 atoms): 228 to 420 s each on 16 vCPUs (AMD EPYC, Intel Xeon).", "r²SCAN+rVV10 single points on a crystal at several volumes in VASP, 2 runs (1 atoms): 94 s each on 16 vCPUs (AMD EPYC).", "a search with the learned potential PET-MAD, 5 runs (36 atoms): 28 to 39 s each on 16 vCPUs (AMD EPYC, Intel Xeon).", "rev-vdW-DF2 relaxation of a slab in VASP, with the learned potential PET-MAD choosing the steps, 6 runs (36 atoms): 427 to 806 s each on 16 vCPUs (AMD EPYC, Intel Xeon).", "rev-vdW-DF2 single point on a slab in VASP, with Bader's charges by critic2, 5 runs (36 atoms): 460 to 719 s each on 16 vCPUs (AMD EPYC, Intel Xeon).", "RPBE, BEEF-vdW and r²SCAN+rVV10 single points on a slab in VASP, 5 runs (36 atoms): 1,402 to 3,134 s each on 16 vCPUs (AMD EPYC, Intel Xeon).", "rev-vdW-DF2 test for spin in VASP, 5 runs (36 atoms): 933 to 1,650 s each on 16 vCPUs (AMD EPYC)."]}